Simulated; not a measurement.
{"formula": "CsBO2", "space_group": "R-3c", "property": "spin–orbit splittings at the band edges", "method": {"name": "r²SCAN with spin–orbit coupling", "program": "dft", "known_error": "In our tests on 11 semiconductors with no atom heavier than tellurium, r²SCAN's split-off energies were typically 5% under the measured ones (in Carrier and Wei, arXiv:cond-mat/0403409), while its gaps are usually too narrow, and its spin splittings have had only one test against measurement (Sakano et al., arXiv:1205.3005)."}, "notes": ["The bands, and so the gap, were made self-consistent with spin–orbit coupling, with no atom moved.", "The crystal has an inversion, which with time reversal keeps every level twofold, so no band's spins are split.", "Coordinates of k are in the reciprocal axes of the conventional cell.", "The remaining notes are on the crystal's structure and ground state.", "The gap in r²SCAN is typically 20 to 30% too narrow, by our tests."], "values": {"r²SCAN_gap_without_the_coupling_eV": 4.39, "r²SCAN_gap_with_the_coupling_eV": 4.38, "valence_top_at": "near k = (0.04, 0.96, 0.46)", "conduction_bottom_at": "Γ", "valence_spin_splitting_meV": 0, "valence_spin_splitting_coefficient_α_eV_Å": 0, "conduction_spin_splitting_meV": 0, "conduction_spin_splitting_coefficient_α_eV_Å": 0}, "structure": {"cell": {"a": 13.704, "c": 8.364}, "sites": [["Cs", "18e", 0.4407, 0, 0.25], ["B", "18e", 0.1056, 0, 0.25], ["O", "18e", 0.2017, 0, 0.25], ["O", "18e", 0.8992, 0, 0.25]], "relaxed_in": "r²SCAN", "starting_structure": "a measured one from the Crystallography Open Database"}, "ground_state": {"method": "r²SCAN", "program": "dft", "energy_above_hull_meV_per_atom": 0, "magnetic_order": "none"}, "notes_on_the_results": {"notes": ["Without the coupling, neither edge is a threefold level that lies clear of the other bands, so no split-off energy is given."]}, "run_times": {"this_property": ["r²SCAN+SOC single point with band energies (24 atoms, 3×3×3 k-mesh, with a search for the band edges over many further k-points): 17 s on 16 vCPUs (AMD EPYC)."]}}